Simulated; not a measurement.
{"formula": "RbCuThSe3", "space_group": "Cmcm", "property": "electric field gradients and quadrupole couplings", "method": {"name": "r²SCAN+rVV10", "program": "dft", "known_error": "In our tests on 74 crystals, 83 quadrupole couplings of various elements lay typically 10% from the measured ones, and within 25% four times in five, though small ones can be far off."}, "notes": ["The gradients are for atoms at rest. Vzz is the tensor's principal value of largest size. A coupling is the size of eQVzz/h, for the isotope's tabulated quadrupole moment Q (Stone, IAEA, INDC(NDS)-0833, 2021). A site's number counts its element's sites in the structure's order.", "Spin–orbit coupling is left out, which can move the gradients at and beside Th. In our tests it moved some heavy elements' by next to nothing, and Bi's in Bi₂Se₃ by over half.", "We haven't compared a gradient at Th with measurement, so the known error doesn't cover it.", "The remaining notes are on the crystal's structure and ground state.", "r²SCAN+rVV10 puts Cu's and Ag's filled d levels too high, so such a compound's gap is typically 0.6 to 1.1 eV too narrow, and can close."], "caution": "Some of these results are doubtful; see the notes after them.", "values": {"sites": {"Rb": {"Vzz_1e21_V_per_m2": -1.3, "asymmetry": 0.3, "isotope": "87Rb", "quadrupole_coupling_size_MHz": 4.2, "highest_NQR_line_MHz": 2.13}, "Cu": {"Vzz_1e21_V_per_m2": -0.32, "asymmetry": 0.96, "Vzz_axis": "along c", "isotope": "63Cu", "quadrupole_coupling_size_MHz": 1.7, "highest_NQR_line_MHz": 0.974}, "Th": {"Vzz_1e21_V_per_m2": -8.5, "asymmetry": 0.88, "isotope": "229Th", "quadrupole_coupling_size_MHz": 639, "highest_NQR_line_MHz": 172}, "Se1": {"Vzz_1e21_V_per_m2": 10.9, "asymmetry": 0.71}, "Se2": {"Vzz_1e21_V_per_m2": 12.0, "asymmetry": 0.08}}}, "structure": {"cell": {"a": 4.206, "b": 14.862, "c": 10.913}, "sites": [["Rb", "4c", 0, 0.2564, 0.25], ["Cu", "4c", 0, 0.5328, 0.25], ["Th", "4a", 0, 0, 0], ["Se", "4c", 0, 0.9369, 0.25], ["Se", "8f", 0, 0.3736, 0.5657]], "relaxed_in": "r²SCAN+rVV10", "starting_structure": "a calculated one from the Open Quantum Materials Database"}, "ground_state": {"method": "r²SCAN+rVV10", "program": "dft", "energy_above_hull_meV_per_atom": 0, "magnetic_order": "none"}, "notes_on_the_results": {"notes": ["By Löwdin's projections, Cu's d orbitals hold 9.79 electrons, and dxy + dx²−y² − (dxz + dyz)/2 − dz² is +0.05, with z along the axis of Vzz. These counts move charge from anions to cations, so they compare only between sites with like neighbours, and to about 0.03 electron. A positive imbalance makes Vzz more positive, but uneven p orbitals, which aren't counted, often outweigh it.", "Where the asymmetry is near 1, Vzz's sign and axis say little."]}, "run_times": {"this_property": ["r²SCAN+rVV10 single point with electric field gradients (12 atoms, 120 k-points): 49 s on 4 vCPUs (Intel Xeon).", "r²SCAN+rVV10 single point (12 atoms, 120 k-points): 88 s on 4 vCPUs (Intel Xeon).", "Together these used 9.1 vCPU-minutes."]}}